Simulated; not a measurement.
{"material": "ZnO with La on 8.33% of the cation sites and compensating vacancies on 4.17% of the cation sites, stress-free", "series": ["ZnO with 4 X on cation sites and 2 cation vacancies, in a cell of 48 formula units, stress-free: the element X changes", "ZnO with 2n La on cation sites and n cation vacancies, in a cell of 48 formula units, stress-free: the number n changes"], "method": "Plane-wave PAW DFT in our DFT code, with static nuclei, in a neutral periodic cell of 48 formula units, Zn42La4O48. Structures were searched with the learned potential PET-MAD, which also proposed the steps, and relaxed on r²SCAN+rVV10's forces at the k-point (¼, ¼, ¼). Values in r²SCAN, PBEsol and LDA are each relaxed again in that functional, on its own lattice, and HSE06's are single points on the r²SCAN+rVV10 structures. Energies, gaps and charges are taken on four k-points that include Γ, after a search for lower electronic states, which also tries spin in the main method, and in the others if the gap is narrow. A gap is between the last filled and the first empty level there, a defect's included. The smooth cutoff is centred at 570 eV, or 510 eV in HSE06. The cell's size and c/a are free, and it keeps its hexagonal shape. The cations are in one fixed quasi-random arrangement. Coordinations are Hoppe's effective ones, with their weighted bond lengths. The dopants' and vacancies' sites aren't searched again in the reversed state, so it can differ in energy. Uniform reversal is a climbing elastic band on which the columns of atoms along c are held in step. The atoms are otherwise free. A barrier is its top over the starting state. That top wasn't tested for a second unstable direction, so a lower way may lie beside it. The polarisation is half the charge that a reversal moves along c, by Berry phases. Those phases, and the images' and the reversed state's energies, are at (¼, ¼, ¼). The steepest slope is the field along c at which the band's own path would run downhill throughout. Nothing is relaxed in a field, so it only estimates the intrinsic coercive field. Real films switch by nuclei and moving walls, at lower fields. The free path holds no atoms, and its barrier depends on the cell's size. It was searched with PET-MAD, on which its way between the saddles rests. The other methods have only the saddle that is highest in the main one.", "known_errors": ["The checks against measurements give mean differences, for r²SCAN+rVV10 unless another method is named. Our marks were set beforehand. A value's is in brackets, and changes between compositions or stresses have to be within 50% of their size, with 80% going the right way.", "The polarisation, against the remanent one of AlScN, AlBN, AlYN, AlGdN, GaScN and ZnMgO films: 7% off on 15 values (mark 10%); the changes are 37% off; 6 of 6 go the right way. This met our marks.", "The steepest slope of a uniform reversal's energy against its polarisation, in stress-free cells, against alloy films' coercive fields: 4.0 times as large on 9 values (mark 50%). This missed our marks. In clamped AlScN it's 6 times. Films switch by nuclei and moving walls.", "That slope's relative changes, against those of coercive fields: the changes are 39% off; 12 of 14 go the right way. This met our marks.", "Barriers have no measured values. Other dopants weren't checked, nor the effects of vacancies.", "VASP's r²SCAN+rVV10 differs by 1% on 6 barriers (of 228 meV per formula unit on average).", "In undoped crystals, on 24 barriers (of 409 meV per formula unit on average), the differences from the RPA are 3% for r²SCAN+rVV10, 4% for r²SCAN, 8% for PBEsol, 4% for LDA and 2% for HSE06.", "The free path is searched twice, the second time harder, and the lower sound one is kept. ", "Our DFT code warns that the Berry phases' mesh is coarse, but 2×2×4 k-points changed 7 polarisations by 0.2% at most.", "Another quasi-random arrangement of the dopants changed 12 uniform barriers by 4% on average, and 19 meV per formula unit at most."], "starting_state": {"r²SCAN+rVV10": {"a_A": 3.243, "c_A": 5.29, "c_over_a": 1.631, "mean_u": 0.3716, "least_and_most_buckling_of_a_column_A": [0.48, 1.03], "volume_per_cation_site_A3": 24.09, "by_element": {"Zn": {"coordination": 4.0, "bond_A": 1.97, "bader_charge_e": 1.28}, "La": {"coordination": 4.7, "bond_A": 2.36, "bader_charge_e": 2.1}, "O": {"coordination": 3.6, "bond_A": 1.979, "bader_charge_e": -1.29}}}, "gap_eV": {"r²SCAN+rVV10": 1.6, "HSE06": 2.88}}, "uniform_reversal": {"by the layered hexagonal structure": {"motion": "Each buckled layer flattens, and buckles the other way.", "barrier_meV_per_formula_unit": {"r²SCAN+rVV10": 120.7, "r²SCAN": 126.7, "PBEsol": 123.2, "LDA": 130.0, "HSE06": 131.9}, "polarisation_uC_per_cm2": {"r²SCAN+rVV10": 87.5, "r²SCAN": 87.0, "PBEsol": 88.1, "LDA": 90.3}, "steepest_slope_as_a_field_there_and_back_MV_per_cm": {"r²SCAN+rVV10": [15.3, 12.5], "r²SCAN": [15.2, 13.5], "PBEsol": [14.1, 13.2], "LDA": [16.1, 13.7]}, "reversed_state's_energy_meV_per_formula_unit": {"r²SCAN+rVV10": 17.0, "r²SCAN": 16.4, "PBEsol": 15.9, "LDA": 18.0}, "r²SCAN+rVV10": {"anions'_mean_travel_against_the_cations_A": 1.318, "effective_charge_of_an_anion_over_that_travel_e": -2.0, "images": {"charge_switched_uC_per_cm2": [0.0, 2.7, 7.8, 15.4, 26.5, 42.3, 62.3, 86.9, 119.9, 144.0, 159.6, 169.2, 175.0], "energy_meV_per_formula_unit": [0.0, 3.2, 13.2, 30.4, 55.4, 85.6, 110.3, 121.0, 102.8, 68.6, 39.8, 24.1, 17.0], "largest_force_left_eV_per_A": 0.04}}, "top": {"r²SCAN+rVV10": {"a_A": 3.442, "c_A": 4.589, "c_over_a": 1.333, "mean_u": 0.4948, "least_and_most_buckling_of_a_column_A": [-0.02, 0.21], "volume_per_cation_site_A3": 23.54, "by_element": {"Zn": {"coordination": 4.0, "bond_A": 2.006, "bader_charge_e": 1.3}, "La": {"coordination": 4.7, "bond_A": 2.327, "bader_charge_e": 2.07}, "O": {"coordination": 3.8, "bond_A": 2.017, "bader_charge_e": -1.31}}}, "gap_eV": {"r²SCAN+rVV10": 1.41, "HSE06": 2.6}}}}, "lowest_free_path_found": {"search": "PET-MAD relaxed 10 paths, towards 1 reversed state. The one that was kept, by its r²SCAN+rVV10 top, began as the route by the layered hexagonal structure, taken by single columns. It has 19 high summits in PET-MAD, of which r²SCAN+rVV10 refined 1.", "barrier_meV_per_formula_unit": {"r²SCAN+rVV10": 60.3, "r²SCAN": 55.2, "PBEsol": 54.1, "LDA": 61.1, "HSE06": 51.2}, "r²SCAN+rVV10": {"barrier_eV_per_cell": 2.89, "barrier_over_the_lowest_uniform_one": 0.5, "columns_at_the_top": {"under a fifth of the way": 6, "on their way": 2, "over four fifths of the way": 16}}, "top": {"r²SCAN+rVV10": {"a_A": 3.284, "c_A": 5.256, "c_over_a": 1.6, "mean_u": 0.5446, "least_and_most_buckling_of_a_column_A": [-0.66, 0.91], "volume_per_cation_site_A3": 24.55, "by_element": {"Zn": {"coordination": 3.9, "bond_A": 1.967, "bader_charge_e": 1.28}, "La": {"coordination": 4.8, "bond_A": 2.369, "bader_charge_e": 2.12}, "O": {"coordination": 3.6, "bond_A": 1.974, "bader_charge_e": -1.3}}}, "gap_eV": {"r²SCAN+rVV10": 1.45, "HSE06": 2.69}}}, "changes": {"from": "ZnO, stress-free", "the barrier to uniform reversal by the layered hexagonal structure, in meV per formula unit": {"r²SCAN+rVV10": 13.1, "r²SCAN": 7.9, "PBEsol": 1.5, "LDA": 5.6, "HSE06": 0.7, "methods_agree_on_the_sign": "too close to tell"}, "the barrier on the lowest free path found, in meV per formula unit": {"r²SCAN+rVV10": -6.6, "r²SCAN": -6.7, "PBEsol": -5.7, "LDA": -6.1, "HSE06": -4.5, "methods_agree_on_the_sign": "yes"}, "the polarisation that reverses by the layered hexagonal structure, in μC/cm²": {"r²SCAN+rVV10": 2.1, "r²SCAN": 2.1, "PBEsol": 2.5, "LDA": 2.0, "methods_agree_on_the_sign": "yes"}}, "r²SCAN+rVV10_structure_at_the_top_by_the_layered_hexagonal_structure": {"cell_A": [[10.327, 0.0, 0.0], [0.0, 11.924, 0.0], [0.0, 0.0, 9.178]], "fractional_positions": {"Zn": "0.9936 0.0051 0.9651; 0.1454 0.2605 0.9743; 0.9919 0.1674 0.2089; 0.1703 0.4266 0.2184; 0.9914 0.0006 0.4649; 0.1405 0.2575 0.4649; 0.9857 0.1702 0.7195; 0.1476 0.4245 0.7381; 0.9963 0.5110 0.9748; 0.1685 0.7510 0.9714; 0.0042 0.6748 0.2176; 0.1589 0.9150 0.2058; 0.0030 0.5106 0.4667; 0.1683 0.7501 0.4703; 0.0009 0.6781 0.7219; 0.1562 0.9220 0.7289; 0.3237 0.0090 0.9661; 0.4833 0.2643 0.9804; 0.3188 0.1843 0.2029; 0.5149 0.4048 0.2224; 0.3053 0.1836 0.7379; 0.3365 0.5011 0.9631; 0.4864 0.7545 0.9556; 0.3266 0.6562 0.2376; 0.4942 0.9237 0.1958; 0.4935 0.7515 0.4847; 0.3236 0.6698 0.7153; 0.4989 0.9201 0.7329; 0.6611 0.0171 0.9586; 0.8205 0.2557 0.9691; 0.6562 0.1715 0.2283; 0.8439 0.4168 0.2103; 0.6737 0.9943 0.4596; 0.8383 0.2580 0.4467; 0.8439 0.4265 0.7194; 0.6595 0.4919 0.9366; 0.8346 0.7613 0.9516; 0.8304 0.9280 0.2075; 0.6825 0.4963 0.4924; 0.8373 0.7537 0.4830; 0.6650 0.6709 0.7225; 0.8240 0.9277 0.7187", "La": "0.3335 0.0219 0.4642; 0.3744 0.4243 0.5310; 0.6238 0.2133 0.6699; 0.6619 0.6688 0.2149", "O": "0.9983 0.0034 0.2102; 0.1513 0.2575 0.2118; 0.9925 0.1626 0.4606; 0.1514 0.4175 0.4683; 0.9939 0.0063 0.7176; 0.1412 0.2617 0.7254; 0.9854 0.1695 0.9657; 0.1610 0.4247 0.9831; 0.0015 0.5107 0.2133; 0.1697 0.7519 0.2211; 0.9995 0.6727 0.4705; 0.1503 0.9143 0.4659; 0.9966 0.5168 0.7260; 0.1643 0.7608 0.7188; 0.9974 0.6774 0.9668; 0.1594 0.9192 0.9674; 0.3242 0.0088 0.2049; 0.4914 0.2399 0.1898; 0.3181 0.2082 0.4696; 0.5676 0.3787 0.4461; 0.3260 0.0112 0.7292; 0.4378 0.2918 0.7252; 0.3122 0.1741 0.9688; 0.4996 0.4272 0.9972; 0.3437 0.4938 0.2334; 0.4706 0.7640 0.2163; 0.3338 0.6683 0.4777; 0.5156 0.9117 0.4641; 0.3047 0.5124 0.7422; 0.4929 0.7553 0.7205; 0.3293 0.6691 0.9716; 0.4928 0.9237 0.9618; 0.6611 0.0018 0.1991; 0.8284 0.2516 0.2066; 0.6910 0.1526 0.4417; 0.8485 0.4200 0.4630; 0.6565 0.0067 0.7148; 0.8367 0.2656 0.7080; 0.6523 0.1811 0.9465; 0.8345 0.4214 0.9644; 0.6789 0.4871 0.2080; 0.8506 0.7670 0.2136; 0.6675 0.6678 0.4802; 0.8337 0.9146 0.4670; 0.6774 0.5065 0.7169; 0.8322 0.7602 0.7184; 0.6626 0.6762 0.9516; 0.8249 0.9264 0.9584"}}, "run_times": ["one route's r²SCAN+rVV10 relaxations and elastic bands in our DFT code, with starts and steps from PET-MAD (94 atoms): 775 s on 8 vCPUs (AMD EPYC 9755).", "a search for paths with PET-MAD, and its r²SCAN+rVV10 saddles in our DFT code, 2 runs (94 atoms): 2,151 to 6,241 s each on 16 vCPUs (Intel Xeon 6975P-C, Intel Xeon Platinum 8488C).", "r²SCAN+rVV10 single points in our DFT code, with a search for lower electronic states and Bader charges (94 atoms): 636 s on 8 vCPUs (AMD EPYC 9755).", "the phases, bands and saddle relaxed again in r²SCAN, in our DFT code, with steps from PET-MAD (94 atoms): 843 s on 8 vCPUs (AMD EPYC 9755).", "r²SCAN single points in our DFT code, with a search for lower electronic states (94 atoms): 174 s on 8 vCPUs (AMD EPYC 9755).", "the phases, bands and saddle relaxed again in PBEsol, in our DFT code, with steps from PET-MAD (94 atoms): 789 s on 8 vCPUs (AMD EPYC 9755).", "PBEsol single points in our DFT code, with a search for lower electronic states (94 atoms): 126 s on 8 vCPUs (AMD EPYC 9755).", "the phases, bands and saddle relaxed again in LDA, in our DFT code, with steps from PET-MAD (94 atoms): 700 s on 8 vCPUs (AMD EPYC 9755).", "LDA single points in our DFT code, with a search for lower electronic states (94 atoms): 115 s on 8 vCPUs (AMD EPYC 9755).", "HSE06 single points in our DFT code, with a search for lower electronic states (94 atoms): 44 s on one H100.", "r²SCAN+rVV10 single points in our DFT code, with a search for lower electronic states and Berry phases (94 atoms): 221 s on 8 vCPUs (AMD EPYC 9755).", "r²SCAN single points in our DFT code, with a search for lower electronic states and Berry phases (94 atoms): 192 s on 8 vCPUs (AMD EPYC 9755).", "PBEsol single points in our DFT code, with a search for lower electronic states and Berry phases (94 atoms): 177 s on 8 vCPUs (AMD EPYC 9755).", "LDA single points in our DFT code, with a search for lower electronic states and Berry phases (94 atoms): 155 s on 8 vCPUs (AMD EPYC 9755)."]}